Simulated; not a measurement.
{"formula": "LaCo2Zn5", "space_group": "Immm", "property": "electric field gradients and quadrupole couplings", "method": {"name": "r²SCAN", "program": "dft", "known_error": "In our tests on 74 crystals, none a known magnet or with a U, 83 quadrupole couplings lay typically 10% from the measured ones, but small ones can be far off, and in four salts with nearly degenerate d orbitals Fe's Mössbauer splittings were mostly 1.6 to 3 times too large."}, "notes": ["The gradients are for atoms at rest. Vzz is the tensor's principal value of largest size. A coupling is the size of eQVzz/h, for the isotope's tabulated quadrupole moment Q (Stone, IAEA, INDC(NDS)-0833, 2021). A site's number counts its element's sites in the structure's order.", "The gradients are those of the magnetic state, whose order, uneven filling of the orbitals or slight distortion can give a site a gradient or an asymmetry that the structure's symmetry forbids. Where it makes a site's atoms differ, the largest is given. An NQR line leaves out the hyperfine field of that order, which would split it.", "The remaining notes are on the crystal's structure and ground state.", "r²SCAN puts the magnetic metals Cr, Fe and Co too low in energy beside many of their compounds, so one that has been made can seem unstable, most of all where that element is among its competing phases.", "r²SCAN can give a metal moments that are too large, or that the real one lacks, and can choose the wrong order."], "caution": "Some of these results are doubtful; see the notes after them.", "structure": {"cell": {"a": 3.872, "b": 7.279, "c": 9.419}, "sites": [["La", "2a", 0, 0, 0], ["Co", "4j", 0.5, 0, 0.246], ["Zn", "2d", 0.5, 0, 0.5], ["Zn", "8l", 0, 0.1821, 0.3413]], "relaxed_in": "r²SCAN", "starting_structure": "a calculated one from the Alexandria database"}, "values": {"sites": {"La": {"Vzz_1e21_V_per_m2": 9.54, "asymmetry": 0.52, "isotope": "139La", "quadrupole_coupling_size_MHz": 47.5, "highest_NQR_line_MHz": 9.89}, "Co": {"Vzz_1e21_V_per_m2": 2.43, "asymmetry": 0.57, "Vzz_axis": "along a", "isotope": "59Co", "quadrupole_coupling_size_MHz": 24.7, "highest_NQR_line_MHz": 5.11}, "Zn1": {"Vzz_1e21_V_per_m2": -7.39, "asymmetry": 0.22, "isotope": "67Zn", "quadrupole_coupling_size_MHz": 21.8, "highest_NQR_line_MHz": 6.48}, "Zn2": {"Vzz_1e21_V_per_m2": -5.44, "asymmetry": 0.72, "isotope": "67Zn", "quadrupole_coupling_size_MHz": 16.0, "highest_NQR_line_MHz": 4.45}}}, "ground_state": {"method": "r²SCAN", "program": "dft", "energy_above_hull_meV_per_atom": 158, "magnetic_order": "antiferromagnetic"}, "notes_on_the_results": {"notes": ["By Löwdin's projections, Co's d orbitals hold 8.01 electrons, and dxy + dx²−y² − (dxz + dyz)/2 − dz² is +0.06, with z along the axis of Vzz. These counts move charge from anions to cations, so they compare only between sites with like neighbours, and to about 0.03 electron. A positive imbalance makes Vzz more positive, but uneven p orbitals, which aren't counted, often outweigh it.", "At La, Zn1 and Zn2, a coarser mesh of k-points may change the gradient by up to a quarter, or by 0.04 × 10²¹ V/m² where it is small."]}, "run_times": {"this_property": ["r²SCAN single point with electric field gradients, 2 runs (8 atoms, spin-polarised): 2.1 min (1,728 k-points) and 3.9 min (3,456 k-points) on 16 vCPUs.", "r²SCAN single point (8 atoms, 800 k-points, spin-polarised): 61 s on 16 vCPUs (AMD EPYC).", "Together these used 1.9 vCPU-hours."]}}